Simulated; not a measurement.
{"formula": "In3NpBr6", "space_group": "P2_1/c", "property": "relaxed structure and formation energy", "method": {"name": "r²SCAN+U (U = 1 eV on Np)", "program": "dft", "known_error": "On 18 oxides and halides of Np and Pu in our tests, each left out of the fit of its elements' energies, it missed measured formation enthalpies by 0.04 eV per atom on average, but, partly against estimated enthalpies, it put some halides 0.05 to 0.27 too low."}, "notes": ["A learned potential took the relaxation's first steps, and DFT finished it. No distortion of lower symmetry was looked for, except any that an order of spins or orbitals brings, so the crystal may be unstable against one.", "The values with spin–orbit coupling rest on a further run, with no atom moved and the spins started along c. All the others leave it out.", "The hull is built from a list of measured and predicted phases of these elements, in the same method. Most of those were relaxed by a learned potential and then loosely by DFT, which in a few left the potential's cell as it was.", "The energies of the metals with a U, and of O₂, F₂ and Cl₂, each have a shift that is fitted to measured formation enthalpies.", "In our tests on halides, partly against estimated enthalpies, the method favoured trivalent Np too much, by up to 0.25 eV per atom, which bears on the energy above the hull.", "A label such as In1 counts that element's sites, in the structure's order.", "Our list of phases has no other structure of this formula, so none was compared.", "The moments on neptunium are the spins alone, without the orbital moment, which opposes the spin and is usually as large or larger. The real moments on neptunium, and their order, may be quite different, or they may vanish.", "Neptunium has no stable isotope, so this crystal is radioactive.", "The formation energy isn't corrected for spin–orbit coupling.", "In our tests on NpO₂ and PuO₂, the gap in r²SCAN+U was 0.9 to 1.4 eV too narrow (against the measured gaps in McCleskey et al., J. Appl. Phys. 113, 013515, 2013).", "With spin–orbit coupling a gap in r²SCAN+U is usually too narrow, so it needn't be nearer the real one than the gap without.", "r²SCAN+U can choose the wrong magnetic order, or give one to a crystal that really has none."], "caution": "Some of these results are doubtful; see the notes after them.", "structure": {"cell": {"a": 7.591, "b": 8.76, "c": 12.843, "beta": 120.01}, "sites": [["In", "2a", 0, 0, 0], ["In", "4e", 0.1929, 0.0859, 0.7293], ["Np", "2d", 0.5, 0, 0.5], ["Br", "4e", 0.1323, 0.1604, 0.4553], ["Br", "4e", 0.258, 0.7231, 0.4143], ["Br", "4e", 0.4132, 0.0686, 0.2573]], "relaxed_in": "r²SCAN+U (U = 1 eV on Np)", "before_relaxation": {"source": "a calculated one from the Alexandria database", "space_group": "P2_1/c", "cell": {"a": 7.717, "b": 8.718, "c": 13.184, "beta": 121.32}, "sites": [["In", "2a", 0, 0, 0], ["In", "4e", 0.1989, 0.0818, 0.7277], ["Np", "2d", 0.5, 0, 0.5], ["Br", "4e", 0.1409, 0.166, 0.4536], ["Br", "4e", 0.2604, 0.722, 0.418], ["Br", "4e", 0.4108, 0.0698, 0.2627]]}}, "values": {"formation_energy_eV_per_atom": -1.222, "energy_above_hull_meV_per_atom": 37, "band_gap_eV": 2.58, "gap_is_direct": true, "least_direct_gap_eV": 2.58, "density_g_per_cm3": 4.76, "volume_Å3_per_atom": 36.98, "magnetic_order": "ferromagnetic", "kind_of_order_is_decided_in_this_method": false, "net_moment_μB_per_formula_unit": 4.0, "band_gap_with_spin_orbit_eV": 2.3, "dimensions_of_bonding": 3, "is_polar": false, "nearest_neighbours_Å": {"Np–Br": 2.91, "In–Br": 3.21}, "neighbours": {"In1": "6 Br (4 at 3.28 and 2 at 3.32 Å) [InBr₆ octahedron, angles 78 to 102°]", "In2": "6 Br at 3.21 to 3.47 Å [1 more Br at 3.86 Å]", "Np": "6 Br at 2.91 Å [NpBr₆ octahedron]", "Br1": "1 Np at 2.91 Å and 3 In (1 at 3.24, 1 at 3.28 and 1 at 3.38 Å)", "Br2": "1 Np at 2.91 Å and 3 In (1 at 3.32, 1 at 3.41 and 1 at 3.47 Å)", "Br3": "1 Np at 2.91 Å and 3 In (1 at 3.21, 1 at 3.28 and 1 at 3.39 Å)"}, "lowest_mixture_of_other_formulas": [{"formula": "In2NpBr5", "space_group": "Pnma", "share_of_atoms": 0.8, "formation_energy_eV_per_atom": -1.382, "structure_is_from": "Alexandria"}, {"formula": "InBr", "space_group": "Cmcm", "share_of_atoms": 0.2, "formation_energy_eV_per_atom": -0.765, "structure_is_from": "the Materials Project"}], "energy_above_that_mixture_meV_per_atom": 37}, "notes_on_the_results": {"notes": ["Through its 6 Br, In1 shares faces with 2 In, and corners with 6 In (In–Br–In 82 to 123°) and 6 Np. Through its 6 Br, In2 shares a face with 1 In, edges with 1 In and 2 Np, and corners with 7 In (In–Br–In 82 to 141°) and 2 Np. Through its 6 Br, Np shares edges with 4 In, and corners with 10 In.", "The formation energy is relative to tetragonal In, Np's fitted energy and solid Br₂.", "The magnetic order is undecided, since the lowest states are too close to rank with confidence. The spins lie 7.6 Å or more apart and hardly couple, so they would be paramagnetic at all but the lowest temperatures.", "The gap depends on the order: in r²SCAN+U and on the same k-points, another state, with opposed spins and no net moment, has a gap that is 0.09 eV wider.", "Occupations of the f shells' natural orbitals, out of 1 for each spin, with U = 1 eV on Np: Np, majority 1.00 × 4, 0.04 × 2, 0.01 and minority 0.04, 0.03 × 2, 0.01 × 3, 0.00. These 5f orbitals are found without spin–orbit coupling, which would mix them, so the real states are combinations of them.", "The electrons with a U may settle in several states, and this is the lowest that a search found in this cell.", "The band gap is direct, at the zone-boundary point k = (0.5, 0, 0). Both edges of the gap belong to the majority spin. The conduction bands are as low at a point near k = (0.5, 0.33, 0), to within 0.01 eV. Here k is in the reciprocal axes of the conventional cell."]}, "run_times": {"relaxation_and_ground_state": ["The learned potential PET-OMat, first guess at the structure, which DFT may not use (20 atoms): 7 s on 4 vCPUs (AMD EPYC).", "r²SCAN+U single point, 5 runs (20 atoms, 12 k-points, spin-polarised): from 39 s (light settings) to 17 min on 4 vCPUs (Intel Xeon), summing to 20 min.", "r²SCAN+U single point, 8 runs (spin-polarised, light settings): from 16 s (20 atoms, 12 k-points) to 2.0 min (40 atoms, 9 k-points) on 16 vCPUs (Intel Xeon), summing to 5.9 min.", "r²SCAN+U search for the lowest filling of the orbitals, 2 runs (20 atoms, 4 k-points, spin-polarised, light settings): 1.8 to 5.3 min each on 4 vCPUs (Intel Xeon).", "r²SCAN+U relaxation, 3 runs (20 atoms, spin-polarised): from 8.7 min (12 k-points, 11 steps) to 14 min (60 k-points, 2 steps) on 16 vCPUs (Intel Xeon), summing to 36 min.", "r²SCAN+U single point with band energies, 3 runs (20 atoms, spin-polarised): from 37 s (12 k-points, bands at 19 k-points) to 1.9 min (60 k-points, bands at 38 k-points) on 16 vCPUs, summing to 4.0 min.", "r²SCAN+U+SOC single point with band energies (20 atoms, 12 k-points, bands at 19 k-points): 12 min on 16 vCPUs (Intel Xeon).", "r²SCAN+U+SOC single point with band energies (20 atoms, 12 k-points, with a search for the band edges over many further k-points): 18 min on 32 vCPUs (Intel Xeon).", "Together these used 27 vCPU-hours."]}}